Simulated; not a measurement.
{"formula": "PbZrO3", "space_group": "Cm", "property": "surface energy and band edges", "of": {"face": "(0 0 1)", "terminations": ["half a plane of Pb, with Pb at 0.21 Å and 2 O at 0.38 Å beneath it as cut", "half a plane of Pb, with 4 O at 1.62 Å beneath it as cut"]}, "method": {"name": "r²SCAN on a slab", "program": "dft"}, "notes": ["The cut leaves half of one plane on each side, and a face that ends in a whole plane can have very different values.", "The slab's two sides differ, so its energy and stress are their means, and any pair of numbers is in the order of the terminations.", "The slab is bare and stoichiometric. A learned potential (PET-OMat) chose its cut.", "The values leave out spin–orbit coupling.", "The remaining notes are on the crystal's structure and ground state.", "The gap in r²SCAN is typically 20 to 30% too narrow, by our tests.", "With spin–orbit coupling a gap in r²SCAN is usually too narrow, so it needn't be nearer the real one than the gap without."], "caution": "Some of these results are doubtful; see the notes after them.", "values": {"mean_surface_energy_J_per_m2": null, "ionisation_energy_eV": null, "electron_affinity_eV": null}, "structure": {"cell": {"a": 8.392, "b": 8.266, "c": 4.203, "beta": 90.61}, "sites": [["Pb", "2a", 0, 0, 0], ["Pb", "2a", 0.4842, 0, 0.9489], ["Zr", "4b", 0.2134, 0.2504, 0.521], ["O", "2a", 0.1611, 0, 0.5524], ["O", "2a", 0.713, 0, 0.5792], ["O", "4b", 0.1873, 0.233, 0.0392], ["O", "4b", 0.4516, 0.2192, 0.5635]], "relaxed_in": "r²SCAN", "starting_structure": "a calculated one from the Alexandria database", "slab": {"atoms": 100, "thickness_A": 21.0, "surface_cell": {"a": 8.27, "b": 8.39, "gamma": 90.0}}}, "ground_state": {"method": "r²SCAN", "program": "dft", "energy_above_hull_meV_per_atom": 38, "magnetic_order": "none"}, "notes_on_the_results": {"notes": ["As cut, the slab has an electric field inside, from a polar cut or from charge that passes between its sides, and it wasn't relaxed. Another termination of this face needn't have one. Such a field tilts a slab's levels, and makes its energy depend on its thickness. So its figures are unreliable, and none is given as a value.", "The cut breaks 7.2 Pb–O (2.33 to 2.48 Å) and 5.8 Zr–O (2.20 Å) bonds per nm², besides 11.5 Pb–O (2.81 to 2.98 Å) contacts, for the two new faces together."], "on_the_method": {"known_error": "None applies, since it gives no value."}}, "run_times": {"this_property": ["The learned potential PET-OMat, first guess at the structure, which DFT may not use (10 atoms): 11 s on 4 vCPUs (AMD EPYC).", "The learned potential PET-OMat, screening and relaxations of candidate slabs, 5 runs (at most 128 atoms): from 95 s (1 face) to 9.0 min (12 faces) on 16 vCPUs, summing to 17 min.", "r²SCAN single point, 15 runs: from 23 s (60 atoms, 4 k-points, cell with vacuum) to 8.1 min (60 atoms, 80 k-points, cell with vacuum) on 16 vCPUs, summing to 28 min.", "r²SCAN single point, 5 runs: from 21 s (20 atoms, 54 k-points) to 41 s (10 atoms, 100 k-points) on 4 vCPUs (Intel Xeon), summing to 2.4 min.", "r²SCAN relaxation in a fixed cell, 2 runs (4 k-points, cell with vacuum): 43 s (100 atoms, 8 steps) and 51 s (60 atoms, 7 steps) on 16 vCPUs.", "r²SCAN single point with band energies (100 atoms, 9 k-points, bands at 20 k-points, cell with vacuum): 2.5 min on 16 vCPUs (Intel Xeon).", "r²SCAN single point with band energies, 2 runs (10 atoms, bands at 1 k-point): 9 s (45 k-points) and 10 s (54 k-points) on 4 vCPUs (Intel Xeon).", "HSE06 single point with band energies (10 atoms, 45 k-points, bands at 5 k-points): 16 s on 16 vCPUs (Intel Xeon).", "HSE06 single point (60 atoms, 4 k-points, cell with vacuum): 1.8 min on 16 vCPUs (Intel Xeon).", "Together these used 14 vCPU-hours.", "These runs were for 6 cuts of its faces together."]}}